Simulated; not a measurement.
{"material": "amorphous Si₃₃Ge₃₂S₃₅", "nominal_atomic_percent": {"Ge": 32.0, "S": 35.0, "Si": 33.0}, "how_its_cells_were_made": "A learned potential (a NEP) cooled 6 melts of about 100 atoms (starting temperature 1200 K) at 0.7 K/ps, under 0.3 GPa, and another, PET-MAD, annealed them. VASP, in r²SCAN+rVV10 without spin, then relaxed each glass's atoms and volume at 0 K. The melts were cooled under a load, which was chosen to bring six trial glasses near their measured densities. So fast a quench leaves more disorder than a real glass has, and the composition may really crystallise or unmix.", "cell": "Number 3 of 6. One cell's values scatter about the glass's.", "atoms_in_the_cell": {"Ge": 32, "S": 35, "Si": 33}, "structure": {"method": "A learned potential's quench, last relaxed in r²SCAN+rVV10 by our DFT code.", "cubic_cell_side_angstrom": 13.298, "positions_angstrom": {"Ge": [[3.63, 5.11, 7.96], [3.41, 8.27, 7.91], [9.18, 10.36, 2.63], [3.63, 10.67, 8.32], [3.66, 0.94, 6.61], [0.11, 13.04, 8.11], [3.47, 9.23, 2.12], [1.35, 0.28, 3.24], [6.04, 5.17, 4.7], [12.41, 8.34, 1.72], [8.07, 6.91, 12.41], [8.51, 12.7, 2.77], [0.3, 8.55, 5.57], [2.04, 6.71, 9.25], [3.81, 4.63, 5.57], [5.94, 11.0, 7.42], [0.14, 7.38, 7.73], [10.19, 1.14, 3.44], [6.62, 0.07, 7.71], [9.9, 6.57, 4.62], [6.93, 2.87, 4.72], [1.07, 9.76, 1.84], [5.87, 0.78, 5.51], [9.23, 9.0, 4.72], [3.51, 4.09, 11.43], [2.6, 6.24, 4.24], [12.21, 7.29, 3.94], [7.23, 6.6, 6.34], [5.75, 5.74, 2.18], [12.37, 1.11, 6.4], [5.42, 6.81, 8.03], [2.25, 12.27, 7.02]], "S": [[4.9, 12.62, 2.24], [2.61, 2.14, 3.33], [6.8, 3.78, 9.18], [1.53, 0.1, 1.01], [8.64, 6.53, 10.15], [12.41, 4.91, 10.8], [8.23, 0.08, 0.61], [0.49, 3.92, 7.92], [11.74, 11.47, 4.17], [5.63, 5.91, 11.86], [4.62, 1.22, 8.73], [11.98, 1.41, 11.33], [2.41, 6.3, 0.39], [9.99, 9.2, 12.39], [12.26, 6.63, 0.26], [11.38, 6.46, 7.9], [9.97, 12.5, 9.64], [7.89, 3.5, 12.86], [7.69, 9.76, 8.23], [4.14, 12.72, 11.59], [4.43, 2.94, 13.24], [10.17, 3.39, 8.62], [9.18, 6.72, 2.35], [3.88, 9.38, 11.6], [9.37, 2.59, 5.15], [1.71, 2.27, 10.75], [11.12, 9.86, 7.61], [7.06, 11.0, 11.37], [12.63, 3.87, 4.3], [12.68, 10.37, 10.45], [0.28, 3.41, 0.43], [9.01, 12.29, 6.13], [10.16, 2.71, 1.87], [6.61, 2.29, 2.54], [11.7, 11.92, 0.51]], "Si": [[3.63, 10.02, 4.38], [3.59, 6.81, 2.13], [6.92, 8.37, 4.74], [0.33, 10.47, 4.13], [7.22, 9.59, 1.45], [0.34, 3.04, 5.97], [2.69, 8.23, 5.58], [0.54, 5.46, 1.07], [9.03, 0.14, 7.96], [0.9, 11.67, 11.32], [2.55, 2.67, 5.39], [11.73, 11.46, 8.86], [6.7, 5.84, 9.83], [6.33, 12.42, 3.84], [8.24, 2.14, 1.17], [3.07, 11.12, 10.6], [0.53, 11.6, 0.4], [11.95, 4.59, 8.73], [13.23, 3.12, 11.65], [10.23, 1.92, 7.08], [2.11, 11.77, 4.69], [0.41, 0.53, 10.41], [5.82, 10.42, 5.04], [10.82, 9.98, 0.94], [7.82, 9.32, 12.51], [12.33, 0.24, 4.17], [5.99, 4.33, 0.15], [5.17, 10.7, 1.31], [4.68, 3.39, 9.32], [5.16, 10.99, 12.31], [7.21, 7.55, 2.54], [0.44, 5.55, 3.45], [9.17, 10.22, 6.75]]}}, "density": {"method": "The volume that VASP's r²SCAN+rVV10 gave after the learned potential's quench.", "known_error": "It was about 4% under the measured density in 32 chalcogenide glasses and films.", "g_per_cm3": 3.09}, "thermal_conductivity": {"method": "Calculated by the harmonic theory of Allen and Feldman, in r²SCAN+rVV10 without spin, by our plane-wave PAW DFT code. That relaxed the cell's atoms again at its volume, to 0.003 eV/Å, and found its force constants by perturbation theory, at 300 eV and Γ. They were interpolated to 4×4×4 wavevectors. The long-ranged forces of the Born charges are left out in this cell, where the filled and empty levels at that k-point, which may be a defect's, lie within 0.5 eV, and the levels there are smeared by 0.05 eV. A mode's diffusivity sums its couplings to the others by the heat flux, and we gave that sum's delta function a Gaussian's standard deviation of 0.72 meV, which is four spacings of the lower half of the modes. The modes have Bose–Einstein statistics, and the structure is frozen at every temperature. Anharmonicity, the long free paths of sound waves, any electrons' heat and a film's interfaces are left out.", "known_error": "It usually reads low, and it failed its check on changes. For about 35 chalcogenide glasses and films at room temperature, it gave a median of about 0.75 of the measured value, and 0.6 to 1.15 for eight in ten. Most bulk selenides read about 0.7, as did Ge₂Sb₂Te₅, the best-measured film, while one laboratory's films and two Te-rich glasses mostly read high. It followed the changes among bulk Ge–Ga–Se glasses, but among like tellurides it did worse than assuming none. Other temperatures are unchecked, and many such glasses soften or crystallise below 600 K.", "at_300_k_w_per_m_k": 0.292, "along_x_y_and_z_at_300_k_w_per_m_k": [0.302, 0.287, 0.286], "by_temperature_w_per_m_k": {"100 K": 0.229, "150 K": 0.262, "200 K": 0.278, "250 K": 0.286, "300 K": 0.292, "400 K": 0.298, "500 K": 0.301, "600 K": 0.302}}, "run_times": ["r²SCAN+rVV10 relaxation, perturbation theory and Allen–Feldman sums in our DFT code (100 atoms): 400 s on 16 vCPUs (AMD EPYC)."]}